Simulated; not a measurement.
{"formula": "InS", "space_group": "P-6m2", "property": "Bader charges", "method": {"name": "r²SCAN+rVV10, with Bader's analysis of the density", "program": "our DFT code", "known_error": "In our tests on over 100 crystals, our DFT code's and VASP's mean charges of an element differed by 0.01 e in the median, and by about 0.3 e at most, in perchlorates, where our DFT code's match a calculation with all the electrons."}, "notes": ["A Bader charge is not an oxidation state: in a salt it's usually smaller, and in an alloy it also counts how the atoms share the space.", "Our own script averages the atoms' charges, and gives any maximum of the density on a bond between two like atoms of a non-metal or metalloid to those atoms.", "The remaining notes are on the crystal's structure and ground state.", "The gap in r²SCAN+rVV10 is typically 20 to 30% too narrow, by our tests."], "structure": {"cell": {"a": 3.869, "c": 16.24}, "sites": [["In", "2g", 0, 0, 0.0859], ["In", "2h", "1/3", "2/3", 0.4141], ["S", "2g", 0, 0, 0.3421], ["S", "2i", "2/3", "1/3", 0.1579]], "relaxed_in": "r²SCAN+rVV10", "starting_structure": "a guess, made by putting other elements into another crystal's structure, and relaxing or resizing it with learned potentials"}, "values": {"mean_charges_e": {"In": 0.89, "S": -0.89}, "mean_basin_volumes_Å3": {"In": 22.8, "S": 29.9}}, "ground_state": {"method": "r²SCAN+rVV10", "program": "our DFT code", "energy_above_hull_meV_per_atom": 14, "magnetic_order": "none"}, "notes_on_the_results": {"notes": ["The remaining notes are on the crystal's structure and ground state.", "The crystal lies 14 meV per atom above another structure of this formula, a measured one (COD 1540925) in space group Pnnm."]}, "run_times": {"this_property": ["Our DFT code, r²SCAN+rVV10 single point with Bader charges (8 atoms, 300 k-points): 15 s on 4 vCPUs (AMD EPYC)."]}}